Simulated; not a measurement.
{"title": "GaBr leaving (*As)₂(*AsH)GaBr, on bare GaAs(110) (after 1 HBr)", "sort": "desorption of a product", "process": "chemical etching, by neutral molecules or atoms in a vacuum, with no ions, light or solvent", "equation": "(*As)₂(*AsH)GaBr → the surface without it + GaBr(g)", "notation": "A star marks an atom that is bound to the rest of the solid, a dot a dangling bond, and (g) one molecule or atom in the gas.", "surface": "bare GaAs(110). The surface had already been through *Ga + *As + HBr(g) → *Ga–Br + *As–H. Each earlier step gave the lowest such product that a search found, whatever its barrier.", "series": [{"series": "A surface atom desorbs with its end groups (the earlier steps: 1 × HBr on one cation; what leaves with it: Br)", "what_changes": "the surface and its site", "here": "bare GaAs(110); Ga"}, {"series": "A surface atom desorbs with its end groups (the surface: bare GaAs(110); the earlier steps: 1 × HX on one Ga; what leaves with it: X; the atom: Ga)", "what_changes": "the halogen X", "here": "Br"}], "method": {"slab": "The slab was cut from the bulk crystal, with 5 atomic layers and a bare, relaxed back. The lowest 2 are held. For this record DFT relaxed all but the 24 held atoms of the slab's 62 (Ga₃₀As₃₀HBr), in a periodic cell of 11.98 by 11.30 Å at 90° (1.35 nm²) that is 25 Å high. The cell's sides and the held atoms' places were set beforehand, with our DFT code, another plane-wave PAW code.", "dft": "Plane-wave PAW DFT in VASP 6.6.1, with a cutoff of 500 eV, a 2×2 mesh of k-points shifted from Γ by 0.5 and 0.5 of a step, Gaussian smearing of 0.01 eV and a dipole correction. Each gas is one molecule in a box, at the same cutoff. The PAW datasets are VASP's As_GW, As_d, Br_GW, Ga_d and H_GW, whose projectors are applied in real space on slabs. Of an element's two, the one with the d shell as valence is for its atoms in the bonds that the search named, those that leave, those bound to N, O or F before the step, and a gas's. Structures were converged on r²SCAN+rVV10's own forces, to 0.03 eV/Å unless a doubt says otherwise, by our optimiser, in which a learned potential only chooses the next point. Each energy is then a single point from a fresh start, with its total moment held at a whole number. Where a closed shell on a slab had orbitals that polarise easily, or a narrow gap, a start with opposed moments was tried too, and a triplet if that won, if the gap was narrow or, in r²SCAN+rVV10, if one atom had filled and empty levels close together. A molecule with a small gap was tried at other total moments. Other methods began from r²SCAN+rVV10's moments, and on a slab kept an open shell's total. The lowest state is given, and that search can miss a lower one. The values in HSE06-D3(BJ), rev-vdW-DF2 and RPBE are such single points on r²SCAN+rVV10's structures, and not those methods' own minima or saddles. RPBE has no dispersion term, so can put a state that dispersion binds, as it does a large adsorbed molecule, far too high. Short launches in RPBE start each run, seed its spins, and print the charges of r²SCAN+rVV10's orbitals, which they then hold still. Their energies and forces, of which VASP can warn, aren't used. HSE06's exact exchange is on VASP's coarser grid (PRECFOCK = Fast), which by an estimate puts about 1% of such cases off by 0.02 to 0.05 eV, or over 10% of a small value.", "search": "Paths were searched with the potential PET-MAD (PET-MAD-S 1.6, learned from r²SCAN without spin), with D3(BJ) added. From 1 choice of reacting atoms it relaxed 95 poses with the bonds half made, tried to climb from 3 of them to saddles, and drove the bonds from 10 other starts, and found 10 paths, repeats included. 2 of the lowest paths were then tried in DFT. The record gives the lowest, preferring those without side reactions. Each saddle has a negative curvature in DFT, and was followed down on both sides. A lower path, or another reaction altogether, may exist. Beside those counts, a second search from 21 new starts, with another learned potential, offered DFT one further path. The path that is given came from it. The lowest product was also sought by a second search, from new starts.", "zero_point_terms": "They are harmonic, from the vibrations of 13 atoms at and around the reacting bonds, with all the others held. DFT's are from central differences of 0.03 Å, which soften the turning of an X–H, so that a free H₂'s or HF's reads up to about 200i cm⁻¹. "}, "known_errors": ["This sort of step hasn't been checked against measurements. Where 17 saddles from the same search were set against experiments, mostly for small molecules on silicon and metals, r²SCAN+rVV10's energy from the gas was off by 0.38 eV on average (70% of their mean size), and too low in 16. These checks, and any counts of repeated searches, are from calculations in our DFT code, another code. The quickest 26 of 28 steps that were searched afresh in both codes had the same sort of outcome, though in one a search found only a part of the path. Their r²SCAN+rVV10 barriers and other energies differed by a mean 0.018 eV (under 2%), and by at most 0.05 eV but for two reaction energies (0.13 and 0.28 eV), whose searches probably found different products. The other 2 weren't compared.", "In a random 44 steps with a whole barrier, a harder search from another seed moved that by a mean 0.04 eV (3%), and lowered no highest saddle by over 0.05 eV, but in two it found only a barrier 0.3 or 0.5 eV (5 or 48%) higher. Of eight with a partial or stray path, it lowered one by 1.05 eV (75% of those barriers' mean). Of 11 with no barrier, it gave a saddle in one. ", "Energies are electronic ones, extrapolated to no smearing, with no zero-point, thermal or entropy terms and no spin–orbit coupling. They hold for this slab and coverage, and the slab's size wasn't varied for this case.", "A surface that earlier steps prepared may not be in its lowest form. "], "doubts": ["Some of these results are doubtful; see the notes after them."], "reacting_bonds": {"mechanism_searched": "The reacting Ga atom and its Br are drawn away from every atom that holds them. They may rest on others before they desorb.", "site_and_mechanism": "directly", "bonds_to_break": ["Ga49–As43", "Ga49–As55", "Ga49–As59"]}, "outcome": "One saddle was found on the path. The step's largest rise is from the surface before the step to the products apart. The group first moves to another site (Ga49–Ga53 and Ga49–As60 formed), so the saddles are those of that move, and not of its leaving.", "values": [{"quantity": "barrier, for a move to another site", "definition": "The energy of the saddle less that of the surface before the step.", "eV": {"r²SCAN+rVV10": 2.65, "HSE06-D3(BJ)": 2.85, "rev-vdW-DF2": 2.24, "RPBE": 2.1}, "agreement": "The slab's 3 methods with dispersion span 0.61 eV, or 23% of r²SCAN+rVV10's value.", "zero_point_term_to_add_eV": {"r²SCAN+rVV10": -0.05}}, {"quantity": "reverse barrier, for a move to another site", "definition": "The energy of the saddle less that of the path's end.", "eV": {"r²SCAN+rVV10": 0.93, "HSE06-D3(BJ)": 1.01, "rev-vdW-DF2": 0.99, "RPBE": 1.11}, "agreement": "The slab's 3 methods with dispersion span 0.08 eV, or 9% of r²SCAN+rVV10's value.", "zero_point_term_to_add_eV": {"r²SCAN+rVV10": -0.02}}, {"quantity": "largest rise", "definition": "Each method's own largest rise from one state to a later one, between the reactants and the products, among the states that it calculated. In r²SCAN+rVV10 it's from the surface before the step to the products apart.", "eV": {"r²SCAN+rVV10": 2.91, "HSE06-D3(BJ)": 3.11, "rev-vdW-DF2": 2.24, "RPBE": 2.1}, "agreement": "The slab's 3 methods with dispersion span 0.87 eV, or 30% of r²SCAN+rVV10's value.", "zero_point_term_to_add_eV": {"r²SCAN+rVV10": -0.06}}, {"quantity": "reaction energy", "definition": "The energy of the products apart less that of the surface before the step. It's negative where the step releases energy. The surface after is the lowest of 2 relaxed forms.", "eV": {"r²SCAN+rVV10": 2.91, "HSE06-D3(BJ)": 3.11, "rev-vdW-DF2": 2.2, "RPBE": 1.44}, "agreement": "The slab's 3 methods with dispersion agree on the sign, and span 0.91 eV, or 31% of r²SCAN+rVV10's value. RPBE, without dispersion, has the same sign as r²SCAN+rVV10.", "zero_point_term_to_add_eV": {"r²SCAN+rVV10": -0.06}}, {"quantity": "reaction energy before anything leaves, for a move to another site", "definition": "The energy of the path's end less that of the surface before the step.", "eV": {"r²SCAN+rVV10": 1.71, "HSE06-D3(BJ)": 1.84, "rev-vdW-DF2": 1.26, "RPBE": 0.99}, "agreement": "The slab's 3 methods with dispersion agree on the sign, and span 0.58 eV, or 34% of r²SCAN+rVV10's value. RPBE, without dispersion, has the same sign as r²SCAN+rVV10.", "zero_point_term_to_add_eV": {"r²SCAN+rVV10": -0.04}}, {"quantity": "desorption energy of what leaves", "definition": "The energy of the products apart less that of the path's end. It includes the surface's relaxation afterwards, and no barrier to it was searched for.", "eV": {"r²SCAN+rVV10": 1.19, "HSE06-D3(BJ)": 1.28, "rev-vdW-DF2": 0.95, "RPBE": 0.46}, "agreement": "The slab's 3 methods with dispersion agree on the sign, and span 0.33 eV, or 28% of r²SCAN+rVV10's value. RPBE, without dispersion, has the same sign as r²SCAN+rVV10.", "zero_point_term_to_add_eV": {"r²SCAN+rVV10": -0.02}}], "notes": ["A separate search over sites and conformers found no product of this equation alone that lies more than 0.05 eV below this path's.", "HSE06-D3(BJ)'s values, and any that build on them, are less sure for the saddle, where r²SCAN+rVV10's gap is under 0.3 eV, since exact exchange on so few k-points can open a false gap."], "states": {"about": "All of these are r²SCAN+rVV10's, unless a key names another method. An atom's number is its place in the cell, and a bonded neighbour is any atom within about 1.3 times the sum of the covalent radii, which at a saddle can be a mere contact. Energies count from the surface before the step, with any arriving gas far away. An imaginary wavenumber is from DFT's curvature along a direction that the optimiser's model gave, so its size is roughly a lower limit. An atom's moment is that within its Voronoi cell. A slab's gap and edges are those of the whole thin slab at its k-points, surface states and underside included, so they aren't the material's own. Those points omit Γ, so they can overstate even the slab's gap, and serve only to compare states. Where a molecule has no bound empty level, its LUMO is a state of its box. The dipole is the whole cell's, and is positive where its positive end is on top. Bader's charges are from VASP's smooth valence density, in basins that critic2 found, and in tests lay up to 0.23 e from those of our DFT code (about 6% of Si's, and 10% of H's). ", "in_order": [{"state": "the surface before the step", "is": "a minimum", "energy_eV": 0.0, "lengths_Å": {"Ga49–As43": 2.45, "Ga49–As55": 2.52, "Ga49–As59": 2.43}, "stiff_vibrations_per_cm": [2187], "bonded_neighbours_Å": {"As43": "Ga28 2.44, Ga37 2.45, Ga39 2.45, Ga49 2.45", "Ga49": "Br61 2.34, As59 2.43, As43 2.45, As55 2.52", "As55": "H62 1.51, Ga51 2.43, Ga40 2.46, Ga49 2.52", "As59": "Ga53 2.40, Ga49 2.43, Ga38 2.44"}, "bader_charges_e": {"As43": -0.71, "Ga49": 0.88, "As55": -0.28, "As59": -0.58}, "gap_eV": {"r²SCAN+rVV10": 1.7, "HSE06-D3(BJ)": 2.05}, "band_edges_from_the_vacuum_eV": {"r²SCAN+rVV10": {"highest_filled": -5.76, "lowest_empty": -4.07}, "HSE06-D3(BJ)": {"highest_filled": -5.94, "lowest_empty": -3.89}}, "dipole_e_Å": -0.18}, {"state": "the path's start", "is": "a minimum", "energy_eV": 0.0, "lengths_Å": {"Ga49–As43": 2.46, "Ga49–As55": 2.52, "Ga49–As59": 2.43}}, {"state": "the saddle", "is": "a saddle", "energy_eV": 2.65, "lengths_Å": {"Ga49–As43": 3.42, "Ga49–As55": 5.18, "Ga49–As59": 2.95}, "stiff_vibrations_per_cm": [2104], "bonded_neighbours_Å": {"As43": "Ga37 2.44, Ga28 2.44, Ga39 2.49", "Ga49": "Br61 2.33, As60 2.62, As59 2.95", "As55": "H62 1.53, Ga51 2.40, Ga40 2.46", "As59": "Ga53 2.43, Ga38 2.48, Ga49 2.95"}, "bader_charges_e": {"As43": -0.59, "Ga49": 0.7, "As55": -0.13, "As59": -0.4}, "moments_muB": {"cell": 2.0, "As59": 0.73, "Ga49": 0.26, "As60": 0.12, "As43": 0.11}, "gap_eV": {"r²SCAN+rVV10": 0.13, "HSE06-D3(BJ)": 0.4}, "dipole_e_Å": -0.1, "other_bonds_since_the_reactants": "Ga49–As60 formed"}, {"state": "the path's end", "is": "a minimum", "energy_eV": 1.71, "lengths_Å": {"Ga49–As43": 4.6, "Ga49–As55": 6.72, "Ga49–As59": 3.82}, "stiff_vibrations_per_cm": [2115], "bonded_neighbours_Å": {"As43": "Ga28 2.44, Ga37 2.46, Ga39 2.60, As59 2.60", "Ga49": "Br61 2.31, Ga53 2.54, As60 2.68", "As55": "H62 1.53, Ga51 2.40, Ga40 2.46", "As59": "Ga53 2.53, Ga38 2.53, As43 2.60"}, "bader_charges_e": {"As43": -0.53, "Ga49": 0.63, "As55": -0.15, "As59": -0.29}, "gap_eV": {"r²SCAN+rVV10": 1.4, "HSE06-D3(BJ)": 1.79}, "dipole_e_Å": -0.21, "other_bonds_since_the_reactants": "As43–As59, Ga49–Ga53 and Ga49–As60 formed"}, {"state": "the surface after the step", "is": "a minimum", "stiff_vibrations_per_cm": [2113], "bonded_neighbours_Å": {"As43": "Ga28 2.44, Ga37 2.46, Ga39 2.62, As59 2.61", "As55": "H62 1.53, Ga51 2.40, Ga40 2.46", "As59": "Ga53 2.45, Ga38 2.56, As43 2.61"}, "bader_charges_e": {"As43": -0.52, "As55": -0.16, "As59": -0.28}, "gap_eV": {"r²SCAN+rVV10": 1.36, "HSE06-D3(BJ)": 1.75}, "band_edges_from_the_vacuum_eV": {"r²SCAN+rVV10": {"highest_filled": -5.48, "lowest_empty": -4.13}, "HSE06-D3(BJ)": {"highest_filled": -5.64, "lowest_empty": -3.89}}, "dipole_e_Å": 0.04, "other_bonds_since_the_reactants": "As43–As59 formed"}, {"state": "the leaving gas", "is": "a molecule of GaBr", "bonded_neighbours_Å": {"Ga49": "Br61 2.36"}, "bader_charges_e": {"Ga49": 0.59}, "homo_lumo_gap_eV": {"r²SCAN+rVV10": 4.37, "HSE06-D3(BJ)": 4.85}}]}, "structures": {"about": "Positions in Å of the reacting groups and the atoms that hold them, with the vacuum along +z. The minima and saddles are r²SCAN+rVV10's. The slab is periodic in its plane, so two bonded atoms may be printed a cell apart.", "the path's start": "Ga28 3.97 11.28 10.26; Ga37 2.02 8.44 12.32; Ga38 2.00 14.05 12.32; Ga39 5.95 8.44 12.34; Ga40 5.98 14.16 12.18; As43 3.98 9.90 12.27; Ga49 3.78 11.34 14.25; Ga51 8.16 11.62 13.80; Ga53 0.03 11.71 13.84; As55 5.96 12.62 14.10; As59 1.97 12.94 14.50; As60 1.98 7.24 14.48; Br61 4.02 10.10 16.21; H62 6.12 13.55 15.28", "the saddle": "Ga28 3.98 11.25 10.30; Ga37 2.05 8.53 12.08; Ga38 2.08 13.97 12.28; Ga39 5.86 8.57 12.36; Ga40 6.05 14.03 12.33; As43 3.89 10.09 12.45; Ga49 1.88 9.68 15.19; Ga51 8.16 11.72 13.82; Ga53 0.12 11.52 13.87; As55 6.02 12.67 14.37; As59 2.36 12.41 14.19; As60 1.99 7.23 14.24; Br61 3.49 9.78 16.86; H62 6.68 13.81 15.14", "the path's end": "Ga28 3.97 11.31 10.22; Ga37 1.94 8.47 12.12; Ga38 2.19 13.82 12.34; Ga39 5.87 8.67 12.44; Ga40 6.11 14.06 12.36; As43 3.73 10.14 12.35; Ga49 0.59 9.18 15.57; Ga51 8.36 11.74 13.87; Ga53 0.28 11.17 14.02; As55 6.21 12.68 14.39; As59 2.69 11.92 13.94; As60 1.92 7.24 14.29; Br61 0.68 8.53 17.78; H62 6.83 13.84 15.16"}, "notes_on_the_results": {"doubts": ["The total spin changes between the path's start and the saddle. The crossing between the spin states wasn't calculated, and may lie higher or slow the step.", "The total spin changes between the saddle and the path's end. The crossing between the spin states wasn't calculated, and may lie higher or slow the step.", "The single point of the saddle has a force of 0.18 eV/Å, where the run that made its structure had 0.03."]}, "run_times": ["search for the lowest product with the learned potential PET-MAD and D3(BJ), 2 runs (62 atoms): 95 to 111 s each on 16 vCPUs (AMD EPYC).", "r²SCAN+rVV10 relaxation in VASP, with the learned potential PET-MAD choosing the steps, 8 runs (60 to 62 atoms): 386 to 2,042 s each on 32 vCPUs (AMD EPYC, Intel Xeon).", "r²SCAN+rVV10 single point in VASP, after a rough start in RPBE, 12 runs (60 to 62 atoms): 409 to 6,570 s each on 32 vCPUs (AMD EPYC, Intel Xeon).", "r²SCAN+rVV10 relaxation of a molecule in VASP, with the learned potential PET-MAD choosing the steps, 2 runs (2 atoms): 61 to 92 s each on 8 vCPUs (AMD EPYC).", "r²SCAN+rVV10 single point of a molecule in VASP, after a rough start in RPBE, 2 runs (2 atoms): 95 to 119 s each on 8 vCPUs (AMD EPYC).", "relaxations with the learned potential PET-MAD and D3(BJ) (62 atoms): 47 s on 8 vCPUs (AMD EPYC).", "search for the step's paths with the learned potential PET-MAD and D3(BJ) (62 atoms): 389 s on 16 vCPUs (AMD EPYC).", "starts for a second search with the learned potential PET-MAD and D3(BJ) (62 atoms): 56 s on 8 vCPUs (AMD EPYC).", "searches for saddles and their ends with a learned potential, and not DFT (62 atoms): 28 s on one shared H100.", "single points on a second search's paths with the learned potential PET-MAD and D3(BJ) (62 atoms): 19 s on 4 vCPUs (AMD EPYC).", "r²SCAN+rVV10 search for saddles and their ends in VASP, with the learned potential PET-MAD choosing the steps (62 atoms): 23,493 s on 32 vCPUs (AMD EPYC).", "first guesses at the step's saddles with the learned potential PET-MAD and D3(BJ) (62 atoms): 111 s on 16 vCPUs (AMD EPYC).", "relaxations with a learned potential, and not DFT (60 atoms): 7 s on one shared H100.", "checks of the proposed structures with the learned potential PET-MAD and D3(BJ) (62 atoms): 20 s on 8 vCPUs (Intel Xeon).", "rev-vdW-DF2 single point of a molecule in VASP, after a rough start in RPBE (2 atoms): 202 s on 8 vCPUs (AMD EPYC).", "RPBE single point of a molecule in VASP, after a rough start in RPBE (2 atoms): 69 s on 8 vCPUs (Intel Xeon).", "HSE06-D3(BJ) single point of a molecule in VASP, after a rough start in RPBE (2 atoms): 52 s on 8 vCPUs (AMD EPYC).", "rev-vdW-DF2 single point in VASP, after a rough start in RPBE, 4 runs (60 to 62 atoms): 707 to 1,302 s each on 32 vCPUs (AMD EPYC, Intel Xeon).", "RPBE single point in VASP, after a rough start in RPBE, 4 runs (60 to 62 atoms): 342 to 732 s each on 32 vCPUs (AMD EPYC, Intel Xeon).", "HSE06-D3(BJ) single point in VASP, after a rough start in RPBE, 4 runs (60 to 62 atoms): 2,402 to 10,387 s each on 32 vCPUs (AMD EPYC, Intel Xeon).", "r²SCAN+rVV10 force constants by finite differences in VASP, 4 runs (60 to 62 atoms): 9,735 to 26,435 s each on 32 vCPUs (AMD EPYC).", "r²SCAN+rVV10 force constants by finite differences in VASP (2 atoms): 597 s on 8 vCPUs (AMD EPYC)."]}